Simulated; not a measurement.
{"material": "amorphous SiO₂/largely crystalline HfO₂ with an oxide layer of 50% Pr and 50% Zr", "family": "dipole layers between amorphous silica and largely crystalline hafnia", "design": {"dopant": "Zr", "codopant": "Pr", "share": 50}, "added_cations_1e14_per_cm2": {"Pr": 3.63, "Zr": 3.63}, "method": "Learned potentials made this structure. NEP89 quenched the two films, and PET-MAD relaxed them, and then, with every mass set to 25 u, melted the middle of the stack at 5000 K, held it at 3200 K for 4.5 ps, cooled it to 1400 K in 9 ps and then to 100 K, and relaxed it. r²SCAN in our DFT code at 500 eV (PAW, Γ point, dipole correction) then relaxed it for up to 12 steps, towards 0.12 eV/Å. Atoms tagged 0 stayed where the potentials put them, and those tagged 2 moved as one body. The undoped stacks' and crystalline oxides' values were calculated beforehand in our DFT code, with the same PAW files. A threshold shift is the vacuum step of a blank, which is the same stack with a layer of HfO₂, less this stack's. The learned potential is poor for open 4f shells, so it melted La in place of Pr, and only the DFT relaxation tells the two apart. There Pr is trivalent, with its 4f electrons held in the core, so their levels are left out of the gap.", "check_against_measurements": "This method missed its check: for six elements, differences between mean shifts were 0.32 V off, where 0.25 was allowed and predicting no change gives 0.44. That supports a large change's direction, and not its size. The other quantities are unchecked. No measured shift was compared for Pr. No measured shift was compared for Zr.", "limits": "There is no silicon channel, gate metal or fixed charge, and the layer was put at the interface by hand. The potentials have no explicit long-range electrostatics. PET-MAD's energies favour large dipoles more than r²SCAN's do, so it probably exaggerates differences between layers. The slab's free faces can set its gap. The melt's height is fixed by an assumed volume for each oxide, which the added thickness mostly repeats.", "note": "This is one small glass. Its step scatters from glass to glass by 0.6 to 1.2 V, depending on the layer, so only the mean of many is a prediction. A state's shares are as our DFT code divides it among the atoms, and another division would give other shares.", "caution": "Some of these results are doubtful; see the notes after them.", "zero_of_the_shifts": "The blank only adds HfO₂ to HfO₂, which should shift nothing, yet its vacuum step lies 0.26 ± 0.05 V from that of the stack with no layer, for an unknown cause. So the zero of these shifts is unsure by about that much, and those from the blank were mostly more negative than the measured ones.", "threshold_shift_of_all_cells_V": {"mean": -0.477, "standard_error": 0.066, "cells": 127, "mean_from_the_stack_with_no_layer": -0.214}, "r2SCAN": {"vacuum_step_hafnia_less_silica_eV": -1.375, "slab_gap_eV": 4.127, "highest_filled_state_shares": {"O": 0.93, "Si": 0.01, "Hf": 0.04, "Pr": 0.0, "Zr": 0.02}, "lowest_empty_state_shares": {"O": 0.36, "Si": 0.0, "Hf": 0.18, "Pr": 0.01, "Zr": 0.44}, "threshold_shift_V": 0.085, "largest_force_left_eV_per_angstrom": 2.333, "dopants": {"Pr": {"effective_coordination_number": 5.75, "oxygen_bond_angstrom": 2.427, "share_of_its_oxygens_on_Si": 0.61, "share_of_its_oxygens_on_Hf": 0.39}, "Zr": {"effective_coordination_number": 5.4, "oxygen_bond_angstrom": 2.106, "share_of_its_oxygens_on_Si": 0.18, "share_of_its_oxygens_on_Hf": 0.82}}, "Si_O_Si_bridges": 42, "oxygens_on_one_Si": 12, "O_O_bonds": 0}, "structure_from_the_learned_potentials": {"cell_angstrom": [10.5, 10.5, 29.0], "elements": "O O O Si O Si Si Si Si O O O Si O O Si O O Si O Si O O Si O Si O Si O Si O O O O O Si O O Si O Si O O O O O O Si O O O O O O O Si O Si Si Si Si O Si O O O O O Si O O O O Hf O Hf Hf O O O O O O O O O Hf Hf O O O Hf O Hf O O O O Hf O Hf O O O Hf O Hf Hf O O O O Hf Hf Hf O Hf Hf O Hf O O O Hf Hf Hf O O O Hf O Hf O O O O O O O O Hf O O O Pr O O Zr O Pr Pr O O O Pr O Zr Zr O O Zr O O O O O", "tags": "1010011110010111110000110000100011111101010100100001000111101011010101002212212212222111212111222221221121112122122111121111221212211121211112221111111111111111111111", "positions_angstrom": [[2.992, 5.366, 9.858], [8.64, 5.703, 7.396], [2.446, 9.855, 8.962], [5.654, 4.928, 6.586], [6.681, 10.021, 8.696], [6.22, 1.118, 9.001], [0.87, 3.994, 11.886], [3.452, 5.162, 11.4], [1.646, 4.842, 9.112], [6.353, 4.644, 8.033], [8.553, 8.902, 7.278], [1.446, 2.442, 12.116], [1.719, 0.686, 8.377], [7.405, 0.277, 11.642], [6.494, 6.55, 11.013], [8.461, 0.853, 10.565], [5.24, 1.574, 10.251], [9.09, 10.081, 9.735], [2.967, 1.622, 5.808], [2.766, 3.223, 5.497], [8.082, 9.222, 8.775], [2.188, 3.916, 7.866], [5.574, 8.855, 12.008], [0.748, 1.256, 11.201], [8.873, 7.211, 5.249], [7.969, 4.474, 8.243], [9.904, 9.843, 5.237], [2.728, 4.519, 6.451], [9.151, 6.574, 11.544], [0.227, 0.651, 5.778], [0.451, 7.987, 6.619], [4.494, 1.259, 5.315], [5.503, 4.545, 15.179], [8.003, 7.746, 9.406], [8.209, 4.952, 9.778], [2.838, 8.308, 9.274], [1.274, 1.488, 9.691], [8.02, 8.554, 12.976], [8.563, 2.838, 5.855], [1.038, 10.389, 11.971], [8.208, 5.837, 5.825], [7.634, 1.771, 9.526], [2.876, 1.287, 7.402], [4.333, 3.823, 11.412], [8.455, 3.114, 7.469], [5.592, 3.574, 5.721], [10.089, 4.185, 12.78], [9.53, 8.482, 6.065], [0.432, 0.506, 7.394], [6.58, 5.996, 5.778], [1.726, 0.815, 5.116], [1.814, 7.832, 10.438], [4.114, 5.325, 6.712], [0.811, 6.047, 8.405], [7.326, 1.817, 5.44], [5.169, 7.528, 11.151], [4.436, 1.624, 12.892], [5.189, 2.459, 11.699], [6.848, 9.653, 12.644], [1.43, 6.865, 7.153], [2.082, 7.96, 15.23], [1.761, 5.754, 6.002], [8.036, 6.492, 10.404], [0.713, 4.159, 10.252], [8.563, 4.352, 5.17], [2.344, 9.069, 14.107], [5.712, 1.647, 7.554], [4.384, 8.065, 9.826], [5.797, 2.002, 5.983], [9.664, 1.648, 11.238], [2.737, 7.598, 7.783], [9.898, 2.016, 5.474], [8.146, 3.008, 22.071], [9.62, 10.007, 23.455], [9.396, 9.82, 18.47], [9.622, 3.007, 23.455], [1.783, 8.257, 22.352], [6.639, 8.19, 20.205], [0.416, 4.755, 23.823], [2.896, 6.507, 22.068], [8.112, 3.163, 14.898], [5.617, 6.509, 21.874], [8.475, 1.258, 23.884], [3.224, 4.757, 23.882], [8.145, 6.51, 22.072], [1.25, 0.309, 17.99], [5.46, 2.94, 19.719], [7.604, 8.432, 14.934], [0.415, 8.258, 23.826], [1.701, 3.019, 18.234], [5.616, 10.007, 21.874], [5.316, 9.879, 19.653], [6.856, 4.797, 20.215], [0.246, 6.331, 19.661], [0.37, 3.006, 21.867], [5.664, 1.257, 23.831], [2.898, 3.007, 22.067], [8.476, 8.259, 23.884], [4.37, 3.006, 23.458], [9.296, 8.699, 15.879], [7.033, 1.258, 22.359], [3.223, 1.258, 23.881], [6.966, 2.909, 18.31], [1.569, 6.205, 18.152], [7.035, 4.758, 22.358], [9.537, 4.695, 20.046], [5.533, 6.511, 19.749], [0.357, 10.27, 19.775], [0.367, 10.006, 21.868], [4.126, 8.078, 19.807], [0.368, 6.508, 21.869], [8.476, 4.76, 23.883], [5.22, 6.089, 16.31], [7.031, 8.259, 22.361], [1.785, 4.756, 22.352], [1.55, 1.339, 20.292], [2.916, 4.631, 18.679], [10.313, 10.23, 16.665], [9.387, 6.353, 18.093], [4.367, 10.007, 23.458], [1.203, 8.285, 19.844], [4.243, 3.251, 17.987], [6.57, 5.914, 17.889], [8.095, 4.678, 18.597], [1.784, 1.258, 22.351], [9.62, 6.508, 23.455], [0.936, 7.004, 14.557], [5.665, 4.756, 23.828], [1.541, 4.747, 20.23], [4.368, 6.506, 23.458], [5.619, 3.006, 21.873], [7.962, 1.015, 18.566], [5.954, 7.68, 15.553], [6.741, 1.223, 20.274], [3.222, 8.257, 23.88], [9.474, 3.205, 17.972], [0.415, 1.258, 23.823], [3.688, 1.409, 15.923], [0.503, 1.252, 15.4], [4.301, 1.258, 19.584], [0.246, 2.964, 19.712], [2.895, 10.008, 22.068], [8.144, 10.008, 22.071], [5.663, 8.257, 23.833], [2.474, 0.855, 13.947], [4.172, 6.508, 11.956], [3.724, 9.813, 18.046], [9.725, 2.805, 15.936], [6.529, 10.226, 18.155], [7.98, 4.769, 13.168], [5.88, 2.238, 14.89], [4.115, 6.281, 18.093], [2.096, 4.998, 12.306], [8.408, 6.477, 14.929], [0.536, 8.007, 12.182], [4.306, 4.706, 20.112], [3.112, 1.372, 17.851], [10.051, 6.545, 16.073], [10.437, 4.663, 15.847], [6.598, 10.206, 14.161], [2.85, 8.012, 18.16], [6.547, 2.96, 12.45], [8.704, 1.03, 16.629], [3.315, 7.228, 15.992], [1.294, 8.558, 16.589], [9.504, 1.361, 19.938]]}, "structure_after_r2SCAN": {"cell_angstrom": [10.5, 10.5, 29.0], "elements": "O O O Si O Si Si Si Si O O O Si O O Si O O Si O Si O O Si O Si O Si O Si O O O O O Si O O Si O Si O O O O O O Si O O O O O O O Si O Si Si Si Si O Si O O O O O Si O O O O Hf O Hf Hf O O O O O O O O O Hf Hf O O O Hf O Hf O O O O Hf O Hf O O O Hf O Hf Hf O O O O Hf Hf Hf O Hf Hf O Hf O O O Hf Hf Hf O O O Hf O Hf O O O O O O O O Hf O O O Pr O O Zr O Pr Pr O O O Pr O Zr Zr O O Zr O O O O O", "tags": "1010011110010111110000110000100011111101010100100001000111101011010101002212212212222111212111222221221121112122122111121111221212211121211112221111111111111111111111", "positions_angstrom": [[3.065, 5.386, 9.81], [8.64, 5.703, 7.396], [2.426, 9.865, 8.993], [5.654, 4.928, 6.586], [6.681, 10.021, 8.696], [6.253, 1.096, 8.953], [1.256, 3.751, 11.92], [3.694, 5.132, 11.281], [1.689, 4.864, 9.124], [6.353, 4.644, 8.033], [8.553, 8.902, 7.278], [1.724, 2.16, 11.941], [1.719, 0.686, 8.377], [7.386, 0.229, 11.519], [6.497, 6.637, 10.93], [8.467, 0.88, 10.537], [5.233, 1.541, 10.138], [9.116, 10.148, 9.655], [2.967, 1.622, 5.808], [2.766, 3.223, 5.497], [8.082, 9.222, 8.775], [2.188, 3.916, 7.866], [5.581, 8.921, 11.975], [0.748, 1.123, 11.104], [8.873, 7.211, 5.249], [7.969, 4.474, 8.243], [9.904, 9.843, 5.237], [2.728, 4.519, 6.451], [9.093, 6.384, 11.608], [0.227, 0.651, 5.778], [0.451, 7.987, 6.619], [4.494, 1.259, 5.315], [6.126, 4.578, 14.226], [8.173, 7.772, 9.466], [8.203, 4.931, 9.776], [2.798, 8.296, 9.29], [1.174, 1.519, 9.607], [8.127, 8.634, 12.939], [8.563, 2.838, 5.855], [1.025, 10.212, 11.756], [8.208, 5.837, 5.825], [7.656, 1.785, 9.478], [2.876, 1.287, 7.402], [4.748, 3.979, 11.076], [8.455, 3.114, 7.469], [5.592, 3.574, 5.721], [10.57, 3.708, 13.006], [9.53, 8.482, 6.065], [0.432, 0.506, 7.394], [6.58, 5.996, 5.778], [1.726, 0.815, 5.116], [1.793, 7.753, 10.412], [4.114, 5.325, 6.712], [0.811, 6.047, 8.405], [7.326, 1.817, 5.44], [5.174, 7.582, 11.106], [4.743, 1.849, 12.703], [5.466, 2.559, 11.43], [6.922, 9.627, 12.587], [1.43, 6.865, 7.153], [2.41, 7.254, 14.588], [1.761, 5.754, 6.002], [8.034, 6.469, 10.39], [0.852, 4.168, 10.361], [8.563, 4.352, 5.17], [2.343, 8.642, 13.713], [5.712, 1.647, 7.554], [4.372, 8.129, 9.811], [5.797, 2.002, 5.983], [9.693, 1.589, 11.275], [2.737, 7.598, 7.783], [9.898, 2.016, 5.474], [8.993, 2.282, 21.064], [10.467, 9.281, 22.448], [10.149, 9.184, 17.382], [10.469, 2.281, 22.448], [2.63, 7.531, 21.345], [7.502, 7.541, 19.189], [1.263, 4.029, 22.816], [3.743, 5.781, 21.061], [8.373, 2.513, 14.3], [6.464, 5.783, 20.867], [9.322, 0.532, 22.877], [4.071, 4.031, 22.875], [8.991, 5.784, 21.065], [2.028, -0.451, 17.03], [6.312, 2.299, 18.712], [7.987, 8.895, 15.011], [1.262, 7.532, 22.819], [2.503, 2.39, 17.276], [6.463, 9.281, 20.868], [6.189, 9.188, 18.618], [7.756, 4.093, 19.166], [1.079, 5.656, 18.762], [1.216, 2.28, 20.86], [6.511, 0.53, 22.824], [3.745, 2.281, 21.06], [9.322, 7.533, 22.877], [5.217, 2.28, 22.451], [10.166, 8.428, 14.464], [7.88, 0.532, 21.352], [4.07, 0.532, 22.874], [7.732, 2.284, 17.276], [2.406, 5.488, 17.304], [7.882, 4.032, 21.351], [10.409, 3.934, 18.886], [6.408, 5.851, 18.757], [1.102, 9.532, 18.764], [1.214, 9.28, 20.862], [4.996, 7.402, 18.921], [1.214, 5.782, 20.862], [9.323, 4.034, 22.876], [6.008, 6.042, 15.452], [7.878, 7.532, 21.354], [2.632, 4.029, 21.345], [2.412, 0.568, 19.248], [3.74, 3.98, 17.704], [11.125, 9.718, 15.605], [10.024, 6.195, 17.683], [5.214, 9.28, 22.452], [2.091, 7.602, 18.969], [5.087, 2.561, 16.926], [7.401, 5.392, 16.925], [8.983, 4.08, 17.456], [2.631, 0.531, 21.345], [10.467, 5.782, 22.448], [1.206, 6.316, 13.999], [6.512, 4.03, 22.821], [2.395, 3.97, 19.277], [5.215, 5.78, 22.451], [6.466, 2.28, 20.867], [8.842, 0.454, 17.607], [6.234, 7.892, 14.985], [7.605, 0.491, 19.222], [4.069, 7.531, 22.873], [10.17, 2.188, 17.022], [1.262, 0.532, 22.816], [4.096, 0.698, 15.206], [1.122, 0.88, 14.542], [5.189, 0.609, 18.679], [1.066, 2.234, 18.703], [3.742, 9.281, 21.061], [8.991, 9.282, 21.064], [6.51, 7.531, 22.826], [2.998, 0.394, 13.179], [4.232, 6.523, 11.915], [4.53, 9.138, 17.243], [10.123, 2.305, 14.832], [7.422, 9.558, 16.999], [8.228, 4.519, 12.933], [5.994, 2.124, 14.681], [4.923, 5.689, 17.168], [2.556, 4.606, 12.302], [8.424, 6.551, 14.913], [0.322, 7.999, 12.127], [5.166, 4.012, 19.099], [3.781, 0.662, 17.127], [10.254, 6.418, 15.589], [10.006, 4.374, 15.783], [6.7, 10.327, 14.021], [3.607, 7.381, 17.35], [6.958, 2.934, 11.884], [9.276, 0.238, 15.525], [3.838, 6.703, 15.16], [1.718, 7.735, 16.041], [10.337, 0.611, 19.025]]}, "notes_on_the_results": {"known_limit": "Where our DFT code holds a lanthanide's 4f shell in the core, it uses pslibrary's PAW files with an added f projector. That projector was set by agreement with VASP, so a repeat in VASP isn't wholly independent. "}, "run_times": ["melt and quench of 2 cells with the learned potential PET-MAD, 64 runs (166 atoms): 2,256 to 5,454 s each on 4 vCPUs (AMD EPYC, Intel Xeon).", "r²SCAN relaxation in our DFT code, 128 runs (166 atoms): 138 to 1,035 s each on 16 vCPUs (AMD EPYC, Intel Xeon).", "HSE06 single point in our DFT code, 4 runs (166 atoms): 427 to 1,024 s each on 16 vCPUs (AMD EPYC, Intel Xeon)."]}